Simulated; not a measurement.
{"formula": "VH2Cl6", "space_group": "C2", "property": "magnetic ground state among collinear orders", "method": {"name": "r²SCAN+U+rVV10 (U = 1 eV on V)", "program": "dft", "known_error": "On oxides and halides with a U in our tests, it told rightly whether a magnet has a net moment or is an antiferromagnet in 158 of 184, missed measured ordered moments by 0.3 μB on average, and gave an order to 10 of 11 that really have none. Its competing phases and elements may have used any of our builds. Put on one zero, their energies agreed within 0.13 meV per atom in nine of ten, but about one magnetic run in fifty ended in another state."}, "notes": ["The moments are spins alone, and a site's is that within a sphere whose radius is about 0.4 of its atom's shortest bond.", "A label such as V2 counts that element's sites, in the structure's order.", "In our tests on five chlorides and bromides, the gap in r²SCAN with a U was up to 1.5 eV too narrow.", "A U can give moments to a compound with one d electron that really has none, as it does the metal SrVO₃, and VO₂, whose ions really pair.", "With a U, an order of the d orbitals can distort a crystal far more than it really does."], "caution": "Some of these results are doubtful; see the notes after them.", "values": {"magnetic_order": "ferromagnetic", "kind_of_order_is_decided_in_this_method": false, "net_moment_μB_per_formula_unit": 1.0, "magnetisation_T": 0.055, "site_moments_μB": {"V2": 0.89, "V1": 0.89}, "list_of_orders": [{"order": "spins opposed in all of the V2–V2 pairs at 5.23 Å, none of the V1–V2 pairs at 5.85 Å and half at 5.88 Å", "energy_meV_per_magnetic_atom": -0.1}, {"order": "parallel spins", "energy_meV_per_magnetic_atom": 0}, {"order": "spins opposed in none of the V2–V2 pairs at 5.23 Å, none of the V1–V2 pairs at 5.85 Å and all at 5.88 Å", "energy_meV_per_magnetic_atom": 0.0}]}, "structure": {"cell": {"a": 11.885, "b": 15.174, "c": 5.229, "beta": 115.28}, "sites": [["V", "2a", 0, 0, 0], ["V", "2b", 0, 0.3474, 0.5], ["H", "4c", 0.1395, 0.6504, 0.7324], ["H", "4c", 0.1388, 0.6915, 0.2313], ["Cl", "4c", 0.1128, 0.0846, 0.3405], ["Cl", "4c", 0.1151, 0.9164, 0.8827], ["Cl", "4c", 0.1178, 0.2662, 0.8452], ["Cl", "4c", 0.1207, 0.4262, 0.386], ["Cl", "4c", 0.1353, 0.7481, 0.4162], ["Cl", "4c", 0.1376, 0.5942, 0.9201]], "relaxed_in": "r²SCAN+U+rVV10 (U = 1 eV on V)", "starting_structure": "a calculated one from the Alexandria database"}, "ground_state": {"method": "r²SCAN+U+rVV10", "program": "dft", "energy_above_hull_meV_per_atom": 12}, "notes_on_the_results": {"notes": ["By their coarse meshes of k-points, the list's energies can be several meV off.", "The lowest orders that were compared lie within 1 meV per magnetic atom of each other, so in this method the crystal would order only below about 10 K, if at all, unless other pairs of spins couple more strongly.", "The crystal's structure is within 0.1 Å of space group C2/c.", "The crystal's relaxation began in space group C2/c with 18 atoms in the primitive cell, and didn't keep that symmetry.", "The magnetic order is undecided, since the lowest states are too close to rank with confidence. One of them has opposed spins and no net moment, and the values are for another.", "No state is clearly lower than this one, of those found from 15 collinear starts. The list's distances and energies, per V, are from rougher runs with fewer k-points, on the structure relaxed from parallel spins. With the full k-points, and relaxed only where that promised a gain, the best other state lies 0.1 meV per V lower. That is so slight that parallel spins are shown by convention. The gap depends on the order: in r²SCAN+U+rVV10 and on the same k-points, another state, with opposed spins and no net moment, has a gap that is 0.18 eV wider. The list leaves out further states, from +0.2 up.", "The electrons with a U may settle in several states, and this is the lowest that a search found in this cell. The orbitals with a U have less symmetry than the starting structure, and the atoms were free to follow."]}}